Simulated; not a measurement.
{"formula": "Sr2PtGe3", "space_group": "Fmmm", "property": "electric field gradients and quadrupole couplings", "method": {"name": "r²SCAN", "program": "dft", "known_error": "These runs use's own PAW data, which differ from the ground state's."}, "notes": ["The gradients are for atoms at rest. Vzz is the tensor's principal value of largest size. A coupling is the size of eQVzz/h, for the isotope's tabulated quadrupole moment Q (Stone, IAEA, INDC(NDS)-0833, 2021). A site's number counts its element's sites in the structure's order.", "Spin–orbit coupling is left out, which can move the gradients at and beside Pt. In our tests it moved some heavy elements' by next to nothing, and Bi's in Bi₂Se₃ by over half.", "We haven't compared a gradient at Pt with measurement, so the known error doesn't cover it."], "caution": "Some of these results are doubtful; see the notes after them.", "values": {"sites": {"Sr1": {"Vzz_1e21_V_per_m2": -2.62, "asymmetry": 0.91, "isotope": "87Sr", "quadrupole_coupling_size_MHz": 19.3, "highest_NQR_line_MHz": 2.99}, "Sr2": {"Vzz_1e21_V_per_m2": 1.88, "asymmetry": 0.33, "isotope": "87Sr", "quadrupole_coupling_size_MHz": 13.8, "highest_NQR_line_MHz": 2.28}, "Pt": {"Vzz_1e21_V_per_m2": 29.8, "asymmetry": 0.03, "Vzz_axis": "along b"}, "Ge1": {"Vzz_1e21_V_per_m2": 5.22, "asymmetry": 0.8, "isotope": "73Ge", "quadrupole_coupling_size_MHz": 24.8, "highest_NQR_line_MHz": 3.91}, "Ge2": {"Vzz_1e21_V_per_m2": 5.53, "asymmetry": 0.51, "isotope": "73Ge", "quadrupole_coupling_size_MHz": 26.2, "highest_NQR_line_MHz": 4.28}}}, "structure": {"cell": {"a": 8.559, "b": 9.272, "c": 14.833}, "sites": [["Sr", "8f", 0.25, 0.25, 0.25], ["Sr", "8h", 0, 0.2458, 0], ["Pt", "8i", 0, 0, 0.167], ["Ge", "8i", 0, 0, 0.3313], ["Ge", "16n", 0.2474, 0, 0.0846]], "relaxed_in": "r²SCAN", "starting_structure": "a calculated one from the Alexandria database"}, "ground_state": {"method": "r²SCAN", "program": "dft", "energy_above_hull_meV_per_atom": 0, "magnetic_order": "none"}, "notes_on_the_results": {"notes": ["By Löwdin's projections in the DFT code, Pt's d orbitals hold 9.06 electrons, and dxy + dx²−y² − (dxz + dyz)/2 − dz² is −0.13, with z along the axis of Vzz. These counts move charge from anions to cations, so they compare only between sites with like neighbours, and to about 0.03 electron. A positive imbalance makes Vzz more positive, but uneven p orbitals, which aren't counted, often outweigh it.", "The gradient at Pt is what is left of large parts that cancel.", "At Sr1, Sr2, Ge1 and Ge2, a coarser mesh of k-points may change the gradient by up to a quarter, or by 0.04 × 10²¹ V/m² where it is small.", "Where the asymmetry is near 1, Vzz's sign and axis say little."]}, "run_times": {"this_property": ["r²SCAN single point with electric field gradients (12 atoms, 720 k-points): 3.0 min on 4 vCPUs (Intel Xeon).", "r²SCAN single point with electric field gradients on a coarser k-mesh as a check (12 atoms, 288 k-points): 59 s on 4 vCPUs (Intel Xeon).", "r²SCAN single point (12 atoms, 288 k-points): 49 s on 4 vCPUs (AMD EPYC).", "Together these used 19 vCPU-minutes."]}}